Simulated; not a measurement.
{"formula": "K2LaPrO4", "space_group": "P2/m", "property": "refractive index and optical absorption", "method": {"name": "r²SCAN by independent particles, moved to HSE06's gap, without excitons, local fields, phonons or spin–orbit coupling", "program": "our DFT code", "known_error": "We have no test with 4f electrons held in the core, and in our tests on 54 other crystals with direct gaps over 1.2 eV, it missed the refractive index measured below the gap by 3% on average."}, "notes": ["The 4f electrons of Pr are held in the core, so every transition from or to them is missing, and the real crystal can absorb light below these onsets. r²SCAN misplaces the f levels of La, so the transitions from or to them are unreliable.", "Coordinates of k are in the reciprocal axes of the conventional cell.", "The remaining notes are on the crystal's structure and ground state.", "Pr is calculated as trivalent, with its 4f electrons held in the core, so their moment and levels are left out. Its PAW file is pslibrary's, regenerated with an added f projector that was set by agreement with VASP.", "Pr's filled 4f level can really lie above the anions' bands, and narrow the gap greatly.", "The gap in r²SCAN is usually too narrow, unless a real 4f level lies inside it."], "values": {"refractive_index_at_long_wavelengths": 1.84, "electronic_permittivity": 3.39, "refractive_index_at_589_nm": 1.87, "refractive_index_at_589_nm_by_polarisation": {"perpendicular to the ab plane": 1.81, "along b": 1.91, "along a": 1.91}, "birefringence_at_long_wavelengths": 0.094, "birefringence_at_589_nm": 0.103, "abbe_number": 36, "onset_of_direct_absorption_at_1_per_μm_eV": 5.14, "onset_above_band_gap_eV": 0.12, "onset_of_direct_absorption_at_10_per_μm_eV": 5.51, "direct_absorption_at_589_nm_per_μm": 0, "efficiency_of_an_ideal_solar_cell_0.5_μm_thick_by_direct_absorption_percent": 0.0}, "structure": {"cell": {"a": 6.39, "b": 3.689, "c": 6.589, "beta": 108.87}, "sites": [["K", "1a", 0, 0, 0], ["K", "1e", 0.5, 0.5, 0], ["La", "1f", 0, 0.5, 0.5], ["Pr", "1g", 0.5, 0, 0.5], ["O", "2m", 0.2329, 0, 0.6937], ["O", "2n", 0.2701, 0.5, 0.3053]], "relaxed_in": "r²SCAN", "starting_structure": "a calculated one from the Alexandria database"}, "ground_state": {"method": "r²SCAN", "program": "our DFT code", "energy_above_hull_meV_per_atom": 0, "magnetic_order_without_4f_moments": "none"}, "notes_on_the_results": {"notes": ["Every transition is moved up by 1.02 eV, which makes the least direct gap 5.02 eV, as in HSE06. That is also its band gap.", "The transition across r²SCAN's least direct gap, at the zone-boundary point k = (0.5, 0.5, −0.5), is weak: its Kane energy 2|p|²/m is 0.24 eV, as a mean over polarisations. The first transition at that point whose mean Kane energy is 1 eV or more lies 2.59 eV higher.", "Some polarisation reaches 1 per μm at 5.12 eV, and at 5.32 eV all of them do, a spread of 0.21 eV. The first polarisation lies along a and the last perpendicular to the ab plane, 87° apart.", "Up to 12 eV, the mean ε₂, smoothed by 0.1 eV, has peaks of 4.3 at 7.7 eV and 4.6 at 10.2 eV.", "The onsets share the error of HSE06's gap. In our tests on crystals other than halides to which it gave 4 to 6 eV, HSE06 missed 14 measured band gaps by 0.4 eV on average, nearly always too narrow, and 28 edges of absorption by as much, either way."]}, "run_times": {"this_property": ["Our DFT code, HSE06 single point with band energies (8 atoms, 45 k-points, bands at 8 k-points): 1.7 min on 16 vCPUs (Intel Xeon).", "Our DFT code, r²SCAN single point with independent-particle optics, 2 runs (8 atoms, 120 k-points): 19 s (1 k-point for the optics, 34 empty bands) and 3.8 min (47 empty bands, k·p interpolation between the k-points) on 4 vCPUs (Intel Xeon).", "Together these used 43 vCPU-minutes."]}}